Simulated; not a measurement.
{"formula": "C11H6ClN4O3Re", "space_group": "P-1", "property": "Bader charges", "method": {"name": "r²SCAN+rVV10, with Bader's analysis of the density", "program": "our DFT code", "known_error": "In our tests on over 100 crystals, our DFT code's and VASP's mean charges of an element differed by 0.01 e in the median, and by about 0.3 e at most, in perchlorates, where our DFT code's match a calculation with all the electrons."}, "notes": ["Sites are numbered by element in the order of the structure's list, and are given only where an element's atoms differ by 0.05 e or more.", "A Bader charge is not an oxidation state: in a salt it's usually smaller, and in an alloy it also counts how the atoms share the space.", "Our own script averages the atoms' charges, and gives any maximum of the density on a bond between two like atoms of a non-metal or metalloid to those atoms.", "The values leave out spin–orbit coupling."], "caution": "The crystal's structure or ground state is in some doubt; see the notes after the results.", "values": {"mean_charges_e": {"Re": 1.54, "C": 0.65, "O": -1.19, "N": -1.29, "H": 0.12, "Cl": -0.68}, "charges_of_unlike_sites_e": {"C1": 0.61, "C2": 0.9, "C3": 0.51, "C4": 0.88, "C5": 0.52, "C6": 0.56, "C7": 0.52, "C8": 0.56, "C9": 0.91, "C10": 0.54, "C11": 0.61, "N1": -1.31, "N2": -1.26, "N3": -1.27, "N4": -1.3}, "mean_basin_volumes_Å3": {"Re": 13.8, "C": 9.5, "O": 19.0, "N": 13.9, "H": 5.7, "Cl": 33.3}}, "structure": {"cell": {"a": 6.456, "b": 6.5, "c": 14.997, "alpha": 101.08, "beta": 93.79, "gamma": 101.24}, "sites": [["Re", "2i", 0.1708, 0.226, 0.3296], ["C", "2i", 0.0234, 0.7552, 0.9508], ["C", "2i", 0.0484, 0.9355, 0.6156], ["C", "2i", 0.084, 0.2755, 0.1361], ["C", "2i", 0.0908, 0.4798, 0.3894], ["C", "2i", 0.2225, 0.8976, 0.8166], ["C", "2i", 0.2947, 0.4032, 0.7832], ["C", "2i", 0.3043, 0.3855, 0.1623], ["C", "2i", 0.3246, 0.9268, 0.9037], ["C", "2i", 0.3764, 0.2456, 0.4317], ["C", "2i", 0.4191, 0.4952, 0.7232], ["C", "2i", 0.4316, 0.4826, 0.1043], ["O", "2i", 0.0342, 0.6303, 0.4246], ["O", "2i", 0.1902, 0.0289, 0.587], ["O", "2i", 0.5055, 0.2622, 0.4908], ["N", "2i", 0.0181, 0.7983, 0.7966], ["N", "2i", 0.2257, 0.8563, 0.9711], ["N", "2i", 0.3678, 0.4157, 0.87], ["N", "2i", 0.3817, 0.3948, 0.2494], ["H", "2i", 0.0571, 0.2994, -0.0061], ["H", "2i", 0.1313, 0.3191, 0.7609], ["H", "2i", 0.306, 0.9556, 0.7631], ["H", "2i", 0.3589, 0.4814, 0.6527], ["H", "2i", 0.3673, 0.4762, 0.0349], ["H", "2i", 0.4899, 1.0101, 0.9189], ["Cl", "2i", 0.2671, 0.897, 0.2417]], "relaxed_in": "r²SCAN+rVV10", "starting_structure": "a measured one from the Crystallography Open Database"}, "ground_state": {"method": "r²SCAN+rVV10", "program": "our DFT code", "energy_above_hull_meV_per_atom": 254, "magnetic_order": "none"}, "notes_on_the_results": {"notes": ["The remaining notes are on the crystal's structure and ground state.", "In our tests on crystals of molecules, so narrow a gap in r²SCAN+rVV10 was typically 25 to 40% narrower than HSE06's."]}, "run_times": {"this_property": ["Our DFT code, r²SCAN+rVV10 single point with Bader charges (52 atoms, 72 k-points): 54 s on 16 vCPUs (Intel Xeon)."]}}